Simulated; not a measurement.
{"formula": "CaCuO2", "space_group": "P4/mmm", "property": "shifts of the vibrations at Γ with pressure", "method": {"name": "harmonic modes at Γ, from force constants by displacements in r²SCAN, in cells with 1% less and more volume, with the shape and atoms relaxed, in the same magnetic order", "program": "The DFT code, with our own scripts for the modes and their slopes", "known_error": "We haven't tested a magnet's slopes against measurement, but in 14 insulators without moments, half of 62 measured slopes, all under 10 cm⁻¹ per GPa, were met within 0.4."}, "notes": ["A Grüneisen parameter is −d ln ν/d ln V, and a slope is that times the frequency over the bulk modulus, both at zero pressure and 0 K.", "In our tests, two codes' Grüneisen parameters differed by up to 0.15 for lines above 170 cm⁻¹, and mostly by up to 0.4 for those from 90 to 150, and none under 90 was compared. For a line near 90 cm⁻¹ that pressure softens fast, they were −5.9 and −4.4.", "Polar modes are taken at their transverse frequencies.", "The remaining notes are on the crystal's structure and ground state.", "A non-collinear magnetic order, of which none was calculated, may be lower.", "r²SCAN can choose the wrong magnetic order, or give one to a crystal that really has none."], "caution": "The crystal's structure or ground state is in some doubt; see the notes after the results.", "values": {"highest_mode_slope_cm-1_per_GPa": 6.7, "highest_mode_gruneisen_parameter": 1.42, "least_gruneisen_parameter_of_modes_from_50_cm-1": 1.42, "modes": [{"frequency_cm-1": 132, "symmetry": "B2u", "allowed_in": "neither Raman nor infrared", "gruneisen_parameter": 5.0, "slope_cm-1_per_GPa": 5.2, "kinetic_energy_and_motion": "O 100%"}, {"frequency_cm-1": 172, "symmetry": "A2u", "allowed_in": "infrared", "gruneisen_parameter": 1.63, "slope_cm-1_per_GPa": 2.2, "kinetic_energy_and_motion": "Ca 60%, Cu 40%"}, {"frequency_cm-1": 223, "symmetry": "Eu", "allowed_in": "infrared", "gruneisen_parameter": 1.81, "slope_cm-1_per_GPa": 3.2, "kinetic_energy_and_motion": "Ca 70%, Cu 25%"}, {"frequency_cm-1": 254, "symmetry": "A2u", "allowed_in": "infrared", "gruneisen_parameter": 1.84, "slope_cm-1_per_GPa": 3.7, "kinetic_energy_and_motion": "O 76%"}, {"frequency_cm-1": 336, "symmetry": "Eu", "allowed_in": "infrared", "gruneisen_parameter": 1.54, "slope_cm-1_per_GPa": 4.1, "kinetic_energy_and_motion": "O 84%, Cu 15%"}, {"frequency_cm-1": 602, "symmetry": "Eu", "allowed_in": "infrared", "gruneisen_parameter": 1.42, "slope_cm-1_per_GPa": 6.7, "kinetic_energy_and_motion": "O 87%; stretches Cu–O"}], "bulk_modulus_GPa": 127, "percent_change_of_axes_for_1_percent_of_volume": {"a": 0.22, "c": 0.56}}, "measured": ["The measured highest infrared-active phonon that isn't an LO mode is 573 cm⁻¹, at 300 K, by infrared reflectivity, on a film (Dore et al., arXiv:cond-mat/9702235, 1997).", "A measured frequency includes anharmonicity, which a harmonic one leaves out, and a mode that the measurement doesn't see can lie higher.", "Measured: bulk modulus 96 GPa."], "structure": {"cell": {"a": 3.837, "c": 3.162}, "sites": [["Ca", "1a", 0, 0, 0], ["Cu", "1d", 0.5, 0.5, 0.5], ["O", "2e", 0, 0.5, 0.5]], "relaxed_in": "r²SCAN", "starting_structure": "a calculated one from the Materials Project"}, "ground_state": {"method": "r²SCAN", "program": "dft", "energy_above_hull_meV_per_atom": 8, "magnetic_order": "antiferromagnetic"}, "notes_on_the_results": {"notes": ["A separate calculation of its harmonic spectrum, by frozen waves, found no imaginary mode at its own wavevectors.", "The remaining notes are on the crystal's structure and ground state.", "Learned potentials relaxed some other structures of this formula and put them higher, and DFT didn't calculate them, so one may still be lower.", "Without a U, the gap in r²SCAN of a compound with moments on an open d shell can be several times too narrow."]}, "run_times": {"this_property": ["r²SCAN relaxation in a fixed cell, 5 runs (8 atoms, 384 k-points, spin-polarised, 1 step): 5 to 7 s each on 16 vCPUs, summing to 31 s.", "r²SCAN finite-difference Γ-point phonons with their ground state, 3 runs (8 atoms, 256 k-points, spin-polarised): 1.8 to 2.1 min each on 16 vCPUs, summing to 5.8 min.", "Together these used 1.7 vCPU-hours."]}}